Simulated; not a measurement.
{"formula": "Rb4CaPu3O8", "space_group": "R-3m", "property": "electric field gradients and quadrupole couplings", "method": {"name": "r²SCAN+U (U = 1 eV on Pu)", "program": "dft", "known_error": "In our tests on 74 crystals, none a known magnet or with a U, 83 quadrupole couplings lay typically 10% from the measured ones, but small ones can be far off, and in four salts with nearly degenerate d orbitals Fe's Mössbauer splittings were mostly 1.6 to 3 times too large."}, "notes": ["The gradients are for atoms at rest. Vzz is the tensor's principal value of largest size. A coupling is the size of eQVzz/h, for the isotope's tabulated quadrupole moment Q (Stone, IAEA, INDC(NDS)-0833, 2021). A site's number counts its element's sites in the structure's order.", "Spin–orbit coupling is left out, which can move the gradients at and beside Pu. In our tests it moved some heavy elements' by next to nothing, and Bi's in Bi₂Se₃ by over half.", "The remaining notes are on the crystal's structure and ground state.", "r²SCAN+U can choose the wrong magnetic order, or give one to a crystal that really has none."], "caution": "Some of these results are doubtful; see the notes after them.", "structure": {"cell": {"a": 7.165, "c": 19.487}, "sites": [["Rb", "3a", 0, 0, 0], ["Rb", "9e", 0.5, 0, 0], ["Ca", "3b", 0, 0, 0.5], ["Pu", "9d", 0.5, 0, 0.5], ["O", "6c", 0, 0, 0.2265], ["O", "18h", 0.1604, 0.8396, 0.1073]], "relaxed_in": "r²SCAN+U (U = 1 eV on Pu)", "starting_structure": "a calculated one from the Alexandria database"}, "values": {"sites": {"Rb1": {"Vzz_1e21_V_per_m2": -12.4, "asymmetry": 0.01, "Vzz_axis": "along c", "isotope": "87Rb", "quadrupole_coupling_size_MHz": 39.9, "highest_NQR_line_MHz": 20.0}, "Rb2": {"Vzz_1e21_V_per_m2": -10.3, "asymmetry": 0.13, "Vzz_axis": "along c", "isotope": "87Rb", "quadrupole_coupling_size_MHz": 33.1, "highest_NQR_line_MHz": 16.6}, "Ca": {"Vzz_1e21_V_per_m2": 3.31, "asymmetry": 0.03, "isotope": "43Ca", "quadrupole_coupling_size_MHz": 3.26, "highest_NQR_line_MHz": 0.699}, "Pu": {"Vzz_1e21_V_per_m2": null}, "O1": {"Vzz_1e21_V_per_m2": -0.6, "asymmetry": 0.5, "isotope": "17O", "quadrupole_coupling_size_MHz": 0.372, "highest_NQR_line_MHz": 0.107}, "O2": {"Vzz_1e21_V_per_m2": 0.7, "asymmetry": 0.15, "isotope": "17O", "quadrupole_coupling_size_MHz": 0.434, "highest_NQR_line_MHz": 0.13}}}, "ground_state": {"method": "r²SCAN+U", "program": "dft", "energy_above_hull_meV_per_atom": 0, "magnetic_order": "ferromagnetic", "kind_of_order_is_decided_in_this_method": false}, "notes_on_the_results": {"notes": ["In 10²¹ V/m², Vzz comes out as +46.6 (asymmetry 0.21) at Pu. That isn't given as a value, since the f shell may be partly filled, and this calculation can't be relied on for which of its orbitals are filled.", "At Ca, O1 and O2, a coarser mesh of k-points may change the gradient by up to a quarter, or by 0.04 × 10²¹ V/m² where it is small.", "The gradients are those of the magnetic state, whose order, uneven filling of the orbitals or slight distortion can give a site a gradient or an asymmetry that the structure's symmetry forbids. Where it makes a site's atoms differ, the largest is given. Vzz runs from −10.3 to −10.0 at Rb2, from +44.6 to +46.6 at Pu and from +0.64 to +0.70 at O2. An NQR line leaves out the hyperfine field of that order, which would split it.", "The remaining notes are on the crystal's structure and ground state.", "The ground state's moments on plutonium are the spins alone, without the orbital moments that spin–orbit coupling brings. The real moments on plutonium, and their order, may be quite different, or they may vanish.", "The magnetic order is undecided, since the lowest states are too close to rank with confidence.", "An order of the f orbitals strains the crystal by up to 0.2%, which is averaged out in the structure that is given.", "The electrons with a U may settle in several states, and this is the lowest that a search found in this cell.", "The ground state's Fermi level lies about 0.3 eV above a gap of about 0.4 eV, with 2 electrons between them for every 16 atoms, and about 0.4 eV below a gap of about 0.6 eV, with 1 hole between them for every 16 atoms.", "The crystal comes out as a metal with its U, which suits insulators: a U favours moments, and an order of charges or orbitals that would open a gap can be missed.", "Spin–orbit coupling takes the ground state's density of states at the Fermi level from 0.28 to 0.38 per eV per atom."]}, "run_times": {"this_property": ["r²SCAN+U single point with electric field gradients, 2 runs (16 atoms, spin-polarised): 2.9 min (336 k-points) and 5.3 min (675 k-points) on 16 vCPUs (Intel Xeon)."]}}